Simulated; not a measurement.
{"formula": "FeCrO2F2", "space_group": "Pmm2", "property": "magnetic ground state among collinear orders", "method": {"name": "r²SCAN+U+rVV10 (U = 2.5 eV on Fe and 1 eV on Cr)", "program": "dft", "known_error": "On oxides and halides with a U in our tests, it told rightly whether a magnet has a net moment or is an antiferromagnet in 158 of 184, missed measured ordered moments by 0.3 μB on average, and gave an order to 10 of 11 that really have none. Its competing phases and elements may have used one too. Put on one zero, their energies agreed within 0.13 meV per atom in nine of ten, but about one magnetic run in fifty ended in another state."}, "notes": ["The moments are spins alone, and a site's is that within a sphere whose radius is about 0.4 of its atom's shortest bond.", "A label such as O2 counts that element's sites, in the structure's order.", "In our tests on oxides, the gap in r²SCAN with a U missed measured ones by 0.5 eV on average, and was about as often too wide as too narrow."], "caution": "Some of these results are doubtful; see the notes after them.", "structure": {"cell": {"a": 3.029, "b": 3.865, "c": 5.572}, "sites": [["Fe", "1a", 0, 0, 0], ["Cr", "1d", 0.5, 0.5, 0.3198], ["O", "1b", 0, 0.5, 0.0843], ["O", "1c", 0.5, 0, 0.2503], ["F", "1b", 0, 0.5, 0.5402], ["F", "1c", 0.5, 0, 0.7777]], "relaxed_in": "r²SCAN+U+rVV10 (U = 2.5 eV on Fe and 1 eV on Cr)", "starting_structure": "a calculated one from the Open Quantum Materials Database"}, "values": {"magnetic_order": "antiferromagnetic", "kind_of_order_is_decided_in_this_method": true, "net_moment_μB_per_formula_unit": 0.0, "site_moments_μB": {"Fe": [3.98, -3.98], "Cr": [2.42, -2.42], "O2": [0.21, -0.21], "F2": [0.15, -0.15]}, "list_of_orders": [{"order": "the ground state's order (spins opposed in none of the Fe–Fe pairs at 3.03 Å, none of the Cr–Cr pairs at 3.03 Å, half of the Cr–Fe pairs at 3.05 Å, all of the Fe–Fe pairs at 3.88 Å, all of the Cr–Cr pairs at 3.88 Å and all of the Fe–Fe pairs at 5.58 Å)", "energy_meV_per_magnetic_atom": -50}, {"order": "spins opposed in none of the Fe–Fe pairs at 3.03 Å, none of the Cr–Cr pairs at 3.03 Å, half of the Cr–Fe pairs at 3.05 Å, all of the Fe–Fe pairs at 3.88 Å, all of the Cr–Cr pairs at 3.88 Å and none of the Fe–Fe pairs at 5.58 Å", "energy_meV_per_magnetic_atom": -50}, {"order": "spins opposed in none of the Fe–Fe pairs at 3.03 Å, all of the Cr–Cr pairs at 3.03 Å, half of the Cr–Fe pairs at 3.05 Å, all of the Fe–Fe pairs at 3.88 Å, all of the Cr–Cr pairs at 3.88 Å and all of the Fe–Fe pairs at 5.58 Å", "energy_meV_per_magnetic_atom": -45}, {"order": "Cr opposed to Fe (spins opposed in none of the Fe–Fe pairs at 3.03 Å, none of the Cr–Cr pairs at 3.03 Å, all of the Cr–Fe pairs at 3.05 Å, none of the Fe–Fe pairs at 3.88 Å, none of the Cr–Cr pairs at 3.88 Å and none of the Fe–Fe pairs at 5.58 Å)", "energy_meV_per_magnetic_atom": -16.7}, {"order": "parallel spins", "energy_meV_per_magnetic_atom": 0}]}, "ground_state": {"method": "r²SCAN+U+rVV10", "program": "dft", "energy_above_hull_meV_per_atom": 64}, "notes_on_the_results": {"notes": ["By their coarse meshes of k-points, the list's energies can be several meV off.", "Spins are opposed in half of the Cr–Fe pairs at 3.03 Å and in all of the Cr–Cr pairs at 3.87 Å. The spins form alternating (011) layers, 3.2 Å apart. The pairs that O bridges at over 140° are Cr–O–Cr at 3.87 Å (157°), all opposed; and Fe–O–Fe at 3.87 Å (153°), all opposed.", "This is the lowest state found from 14 collinear starts. The list's distances and energies, per Fe or Cr atom, are from rougher runs with fewer k-points, on the structure relaxed from parallel spins. With the two compared states relaxed and with the full k-points, this state lies 52 meV per Fe or Cr atom below parallel spins. The list leaves out further states, from −44 up."]}}